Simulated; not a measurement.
{"formula": "CuAl2O4", "space_group": "Fd-3m", "property": "a calculation that gave no result", "of": {"calculation": "a search for hops corrected by DFT", "settings": {"ion": "O", "by": "interstitial", "directions": 1}}, "method": {"name": "a search for hops corrected by DFT, for the crystal as relaxed in r²SCAN", "program": "UPET 0.3.1, and the DFT code"}, "notes": ["Those differ slightly, which adds to the error of any difference between the runs, and can by itself fail a check.", "The remaining notes are on the crystal's structure and ground state.", "A real form can lie above another if it is made at high pressure or temperature. DFT can also misrank two forms, as r²SCAN puts rutile above anatase, and hcp Co above bcc.", "r²SCAN can choose the wrong magnetic order, or give one to a crystal that really has none."], "caution": "The crystal's structure or ground state is in some doubt; see the notes after the results.", "structure": {"origin_choice": 2, "cell": {"a": 8.079}, "sites": [["Cu", "8a", 0.125, 0.125, 0.125], ["Al", "16d", 0.5, 0.5, 0.5], ["O", "32e", 0.2643, 0.2643, 0.2643]], "relaxed_in": "r²SCAN", "starting_structure": "a calculated one from the Materials Project"}, "ground_state": {"method": "r²SCAN", "program": "dft", "energy_above_hull_meV_per_atom": 73, "magnetic_order": "antiferromagnetic"}, "notes_on_the_results": {"notes": ["No barrier is given for interstitial O, since DFT didn't settle the saddle in 10 steps from the learned potential's structure. The search ran in the learned potential PET-OMat, in a supercell of 112 atoms that repeats every 11.4 Å, with the crystal's lattice held. The interstitial is made by adding O²⁻, against a uniform background charge. The crystal's gap is too narrow to tell whether the interstitial keeps that charge, or passes some of it to the bands. As the potential relaxes it in this supercell, without DFT, the interstitial can rest in several forms. The lowest turned up only along one of the paths, and is a pair of O atoms 2.11 Å apart that share one O site. Form A, which is 0.20 eV higher, is a pair of O atoms 1.42 Å apart that share one O site. Form B, which is 0.21 eV higher, is at (0.06, 0.06, 0.28), with 1 Al at 1.89 Å, 1 Cu at 1.91 Å and 1 O at 1.42 Å. Form C, which is 0.23 eV higher, is spread out, with 3 O atoms off their sites in place of 2, whose sites span 2.87 Å. In r²SCAN, the form that turned up along a path is the lowest, and form C is 0.14 eV higher, form A is 0.34 eV higher and form B is 0.40 eV higher. Energies are counted from the interstitial's lowest form, and the potential's values, in the same supercell, are in brackets. Those values, all of the potential's other figures below and the lengths of the hops come from structures that the potential relaxed and DFT didn't. The interstitial's hop calculated in r²SCAN is one from form C to form C, in which 3 atoms move, but not in step, by 1.03, 0.79 and 0.79 Å, with its saddle at 2.29 eV (0.23). DFT's steps broke off before they had settled the saddle at 2.29 eV, so that energy is only the last step's, and is no result. The potential's own energies, on structures that it relaxed and DFT didn't, give 0.23 eV in this supercell. Taken as they stand, DFT's give a path along ⟨110⟩ at 2.29 eV. That figure comes from a run that broke down, so it is no result. In the supercell the potential has 0.23 eV for the saddle that limits its own easiest path, and on the same structures, with no atom moved, a second potential, MACE-MPA-0, has 0.36 eV.", "The remaining notes are on the crystal's structure and ground state.", "Another structure of this formula, one from the Materials Project in space group Cm, lies 8 meV per atom below the crystal.", "A distortion to a lower symmetry strains the crystal by up to 2.4% and shifts atoms by up to 0.05 Å, which is averaged out in the structure that is given.", "Without a U, the gap in r²SCAN of a compound with moments on an open d shell can be several times too narrow."]}, "run_times": {"this_calculation": ["The learned potential PET-OMat, relaxations and nudged elastic bands for an interstitial's hops, then single points of the smaller cell in MACE-MPA-0 (113 atoms, at least 3 paths, minima and saddles relaxed again with 225 atoms): 8.5 min on 16 vCPUs (Intel Xeon).", "The learned potential PET-OMat, finite-difference Hessian to precondition DFT's steps, 5 runs (113 atoms): 3.5 to 3.8 min each on 4 vCPUs (AMD EPYC), summing to 18 min.", "r²SCAN single point, 17 runs (113 atoms, 4 k-points, spin-polarised, charged cell): 43 s to 1.8 min each on 16 vCPUs (AMD EPYC), summing to 16 min.", "r²SCAN single point, 13 runs (113 atoms, 4 k-points, spin-polarised, charged cell): 2.6 to 21 min each on 16 vCPUs, summing to 1.7 h.", "r²SCAN single point, with its SCF unconverged (113 atoms, 4 k-points, spin-polarised, charged cell): 4.9 min on 16 vCPUs (AMD EPYC).", "Together these used 36 vCPU-hours."]}}